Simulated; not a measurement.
{"formula": "Tl2NiMn2O6", "space_group": "R-3", "property": "electric field gradients and quadrupole couplings", "method": {"name": "r²SCAN+U+rVV10 (U = 2.4 eV on Ni and 1.7 eV on Mn)", "program": "our DFT code", "known_error": "In our tests on 74 crystals, none a known magnet or with a U, 83 quadrupole couplings lay typically 10% from the measured ones, but small ones can be far off, and in four salts with nearly degenerate d orbitals Fe's Mössbauer splittings were mostly 1.6 to 3 times too large."}, "notes": ["The gradients are for atoms at rest. Vzz is the tensor's principal value of largest size. A coupling is the size of eQVzz/h, for the isotope's tabulated quadrupole moment Q (Stone, IAEA, INDC(NDS)-0833, 2021).", "Spin–orbit coupling is left out, which can move the gradients at and beside Tl. In our tests it moved some heavy elements' by next to nothing, and Bi's in Bi₂Se₃ by over half.", "The gradient at Ni is less sure than the known error says. In our repeats of gradients over 0.3 × 10²¹ V/m² that passed our other checks, our DFT code's and VASP's sizes differed by over a quarter at 17 of 48 sites of Ni and 12 of 44 of Ir, against 4% of all others.", "We haven't compared a gradient at Tl with measurement, so the known error doesn't cover it.", "The gradients are those of the magnetic state, whose order, uneven filling of the orbitals or slight distortion can give a site a gradient or an asymmetry that the structure's symmetry forbids. Where it makes a site's atoms differ, the largest is given. An NQR line leaves out the hyperfine field of that order, which would split it.", "The remaining notes are on the crystal's structure and ground state.", "In our tests on oxides, the gap in r²SCAN with a U missed measured ones by 0.5 eV on average, and was about as often too wide as too narrow.", "r²SCAN+U+rVV10 can choose the wrong magnetic order, or give one to a crystal that really has none."], "caution": "The crystal's structure or ground state is in some doubt; see the notes after the results.", "values": {"sites": {"Tl": {"Vzz_1e21_V_per_m2": -19.6, "asymmetry": 0.0}, "Ni": {"Vzz_1e21_V_per_m2": 0.98, "asymmetry": 0.0, "isotope": "61Ni", "quadrupole_coupling_size_MHz": 3.83, "highest_NQR_line_MHz": 1.92}, "Mn": {"Vzz_1e21_V_per_m2": 1.15, "asymmetry": 0.0, "Vzz_axis": "along c", "isotope": "55Mn", "quadrupole_coupling_size_MHz": 9.14, "highest_NQR_line_MHz": 2.74}, "O": {"Vzz_1e21_V_per_m2": -4.61, "asymmetry": 0.03, "isotope": "17O", "quadrupole_coupling_size_MHz": 2.85, "highest_NQR_line_MHz": 0.856}}}, "structure": {"cell": {"a": 4.997, "c": 22.272}, "sites": [["Tl", "6c", 0, 0, 0.1275], ["Ni", "3a", 0, 0, 0], ["Mn", "6c", 0, 0, 0.3333], ["O", "18f", 0, 0.3545, 0.9542]], "relaxed_in": "r²SCAN+U+rVV10 (U = 2.4 eV on Ni and 1.7 eV on Mn)", "starting_structure": "a calculated one, made by putting other elements into a structure from the Materials Project or the Crystallography Open Database and relaxing it with the learned potential PET-OMat"}, "ground_state": {"method": "r²SCAN+U+rVV10", "program": "our DFT code", "energy_above_hull_meV_per_atom": 8, "magnetic_order": "ferrimagnetic", "kind_of_order_is_decided_in_this_method": false}, "notes_on_the_results": {"notes": ["By Löwdin's projections, Mn's d orbitals hold 4.98 electrons, and dxy + dx²−y² − (dxz + dyz)/2 − dz² is −0.01, with z along the axis of Vzz. These counts move charge from anions to cations, so they compare only between sites with like neighbours, and to about 0.03 electron. A positive imbalance makes Vzz more positive, but uneven p orbitals, which aren't counted, often outweigh it.", "The remaining notes are on the crystal's structure and ground state.", "The magnetic order is undecided, since the lowest states are too close to rank with confidence.", "The gap depends on the order: in r²SCAN+U+rVV10 and on the same k-points, another state, with opposed spins and no net moment, has a gap that is 0.15 eV wider."]}, "run_times": {"this_property": ["Our DFT code, r²SCAN+U+rVV10 single point with electric field gradients (11 atoms, 256 k-points, spin-polarised): 33 s on 16 vCPUs (Intel Xeon).", "Our DFT code, r²SCAN+U+rVV10 single point (11 atoms, 256 k-points, spin-polarised): 28 s on 16 vCPUs (Intel Xeon).", "Together these used 16 vCPU-minutes."]}}